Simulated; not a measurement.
{"formula": "FeO3", "space_group": "C2/m", "property": "band gap and magnetic moments under pressure", "method": {"name": "r²SCAN+U+rVV10 (U = 2.5 eV on Fe), from cells of slightly less and more volume with the shape and atoms relaxed, at 0 K", "program": "dft", "known_error": "In our tests of r²SCAN on nine mostly stiff crystals without moments, the gap's dE/d ln V was on average 1.0 eV from the measured one and its dE/dP 7 meV per GPa, though a soft crystal's error per GPa can be many times that, and those tests say nothing of a magnet's slopes."}, "notes": ["Its molecules, chains or layers are only weakly bound to one another, so the modulus, and any slope per GPa, is rough.", "The remaining notes are on the crystal's structure and ground state.", "In our tests on oxides, the gap in r²SCAN with a U missed measured ones by 0.5 eV on average, and was about as often too wide as too narrow.", "r²SCAN+U+rVV10 can choose the wrong magnetic order, or give one to a crystal that really has none."], "caution": "Some of these results are doubtful; see the notes after them.", "structure": {"cell": {"a": 15.764, "b": 2.748, "c": 5.371, "beta": 107.44}, "sites": [["Fe", "4i", 0.1883, 0, 0.2762], ["O", "4i", 0.0161, 0, 0.117], ["O", "4i", 0.3202, 0, 0.4945], ["O", "4i", 0.3244, 0, 0.9471]], "relaxed_in": "r²SCAN+U+rVV10 (U = 2.5 eV on Fe)", "starting_structure": "a calculated one from the Alexandria database"}, "values": {"gap_slope_with_pressure_meV_per_GPa": -97.8, "gap_slope_with_log_volume_eV": 1.27, "least_direct_gap_slope_with_log_volume_eV": 0.51, "log_moment_slope_with_log_volume": 0.08, "hydrostatic_bulk_modulus_GPa": 13.0}, "ground_state": {"method": "r²SCAN+U+rVV10", "program": "dft", "energy_above_hull_meV_per_atom": 282, "band_gap_eV": 1.75, "magnetic_order": "antiferromagnetic"}, "notes_on_the_results": {"notes": ["With 2% less and more volume (steps of 0.02 in ln V), and the shape and atoms relaxed, in the same magnetic order, the pressure changes by +0.28 and −0.24 GPa, which is a bulk modulus of 13.0 GPa. Each 1% of volume changes a by 0.73%, b by 0.02% and c by 0.41%, and the angles too.", "The r²SCAN+U+rVV10 gap changes by −26 meV when squeezed and by +25 meV when stretched, so dE/d ln V is 1.27 eV and dE/dP is −97.8 meV per GPa.", "The least direct gap changes by −12 meV when squeezed and by +8 meV when stretched, so its dE/d ln V is 0.51 eV and its dE/dP is −39.3 meV per GPa.", "The integral of the spin density's size, which is 1.21 μB per atom, changes by −0.17% when squeezed and by +0.16% when stretched, so d ln m/d ln V is 0.08.", "A slope of under 1 eV in the volume is within the method's error, so even its sign is unsure.", "The remaining notes are on the crystal's structure and ground state.", "The crystal holds O₂ or O₃ units that are hardly reduced. They gain from oxygen's fitted energy without having reacted, so it looks more stable than it is.", "In its magnetic order, a distortion strains the crystal by up to 0.4% and shifts atoms by up to 0.01 Å, which is averaged out in the structure that is given."]}, "run_times": {"this_property": ["r²SCAN+U+rVV10 relaxation in a fixed cell, 11 runs (16 atoms, 192 k-points, spin-polarised): from 26 s (3 steps) to 7.8 min (6 steps) on 16 vCPUs (Intel Xeon), summing to 17 min.", "r²SCAN+U+rVV10 single point with band energies, 3 runs (16 atoms, 192 k-points, bands at 90 k-points, spin-polarised): 21 to 29 s each on 16 vCPUs (Intel Xeon), summing to 72 s.", "Together these used 4.8 vCPU-hours."]}}